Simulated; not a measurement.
{"formula": "CaPt2Ge2", "space_group": "P4/nmm", "property": "surface energy and work function", "of": {"face": "(1 0 1)", "terminations": ["PtGe, with PtGe at 0.51 Å and PtGe at 1.47 Å beneath it as cut", "2 Ca, with PtGe at 0.99 Å beneath it as cut"]}, "method": {"name": "r²SCAN on a slab", "program": "dft", "known_error": "In our r²SCAN tests, work functions were 0.2 eV too low on average and up to 0.7 (37 faces of 16 crystals), and five elements' mean surface energies within 21% of measurement; compounds' are untested."}, "notes": ["The surface stress is rough: in our test on one face of a metal, it went from 0.8 to 1.9 N/m with the mesh and the thickness.", "The cut breaks 16.9 Ca–Ge (3.28 to 3.31 Å), 16.9 Ca–Pt (3.28 to 3.34 Å), 8.4 Pt–Ge (2.51 to 2.52 Å) and 4.2 Pt–Pt (3.04 Å) bonds per nm², for the two new faces together.", "The slab's two sides differ, so its energy and stress are their means, and any pair of numbers is in the order of the terminations.", "The slab is bare and stoichiometric. A learned potential (PET-OMat) chose its cut and starting positions, from which r²SCAN relaxed it, with its middle held. A reconstruction may have been missed, and no other thickness was tried.", "The values leave out spin–orbit coupling."], "structure": {"origin_choice": 2, "cell": {"a": 4.302, "c": 10.151}, "sites": [["Ca", "2c", 0.25, 0.25, 0.2521], ["Pt", "2a", 0.75, 0.25, 0], ["Pt", "2c", 0.25, 0.25, 0.6274], ["Ge", "2b", 0.75, 0.25, 0.5], ["Ge", "2c", 0.25, 0.25, 0.8699]], "relaxed_in": "r²SCAN", "starting_structure": "a calculated one from the Materials Project", "slab": {"atoms": 30, "thickness_A": 11.9, "surface_cell": {"a": 4.3, "b": 11.02, "gamma": 90.0}}}, "values": {"mean_surface_energy_J_per_m2": 0.98, "work_function_eV": [4.84, 2.48], "mean_tensile_surface_stress_averaged_over_directions_N_per_m": 1.1, "outer_atoms_move_out_from_slab_middle_A": [{"Pt": -0.55, "Ge": 0.03}, {"Ca": -0.36}]}, "ground_state": {"method": "r²SCAN", "program": "dft", "energy_above_hull_meV_per_atom": 15, "magnetic_order": "none"}, "notes_on_the_results": {"notes": ["Another cut of this face gives 0.94 J/m².", "The remaining notes are on the crystal's structure and ground state.", "The crystal's relaxation began in space group P2_1 with 10 atoms in the primitive cell, and ended within 0.03 Å of the higher symmetry of space group P4/nmm.", "The crystal lies 15 meV per atom above another structure of this formula, one from OQMD in space group P2_1/c."]}, "run_times": {"this_property": ["The learned potential PET-OMat, first guess at the structure, which DFT may not use (10 atoms): 12 s on 4 vCPUs (AMD EPYC).", "The learned potential PET-OMat, screening and relaxations of candidate slabs, 3 runs (at most 112 atoms): from 37 s (1 face) to 4.8 min (13 faces) on 16 vCPUs (AMD EPYC), summing to 7.5 min.", "r²SCAN relaxation in a fixed cell, 4 runs (cell with vacuum): from 25 s (20 atoms, 81 k-points, 4 steps) to 72 s (30 atoms, 36 k-points, 6 steps) on 16 vCPUs (AMD EPYC), summing to 3.5 min.", "r²SCAN single point, 7 runs: from 15 s (10 atoms, 1,183 k-points) to 74 s (30 atoms, 65 k-points, cell with vacuum) on 16 vCPUs (AMD EPYC), summing to 4.7 min.", "Together these used 4.2 vCPU-hours.", "These runs were for 4 cuts of its faces together."]}}